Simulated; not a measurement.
{"formula": "C10H14N3NaO5S", "space_group": "P-1", "property": "spin–orbit splittings at the band edges", "method": {"name": "r²SCAN with spin–orbit coupling", "program": "dft", "known_error": "In our tests on 11 semiconductors with no atom heavier than tellurium, r²SCAN's split-off energies were typically 5% under the measured ones (in Carrier and Wei, arXiv:cond-mat/0403409), while its gaps are usually too narrow, and its spin splittings have had only one test against measurement (Sakano et al., arXiv:1205.3005)."}, "notes": ["The bands, and so the gap, were made self-consistent with spin–orbit coupling, with no atom moved.", "The crystal has an inversion, which with time reversal keeps every level twofold, so no band's spins are split.", "Coordinates of k are in the reciprocal axes of the conventional cell.", "The remaining notes are on the crystal's structure and ground state.", "The gap in r²SCAN+rVV10 is typically 20 to 30% too narrow, by our tests."], "values": {"r²SCAN_gap_without_the_coupling_eV": 2.75, "r²SCAN_gap_with_the_coupling_eV": 2.75, "valence_top_at": "zone-boundary point k = (0.5, 0, 0)", "conduction_bottom_at": "Γ", "valence_spin_splitting_meV": 0, "valence_spin_splitting_coefficient_α_eV_Å": 0, "conduction_spin_splitting_meV": 0, "conduction_spin_splitting_coefficient_α_eV_Å": 0}, "structure": {"cell": {"a": 6.65, "b": 7.453, "c": 13.96, "alpha": 97.75, "beta": 93.67, "gamma": 112.21}, "sites": [["Na", "1a", 0, 0, 0], ["Na", "1c", 0, 0.5, 0], ["C", "2i", 0.0904, 0.2943, 0.4868], ["C", "2i", 0.1115, 0.156, 0.6394], ["C", "2i", 0.1714, 0.343, 0.4011], ["C", "2i", 0.192, 0.2127, 0.5496], ["C", "2i", 0.2637, 0.823, 0.2013], ["C", "2i", 0.294, 0.5536, 0.8187], ["C", "2i", 0.3599, 0.3149, 0.3763], ["C", "2i", 0.375, 0.1797, 0.5221], ["C", "2i", 0.3722, 0.6485, 0.731], ["C", "2i", 0.46, 0.2306, 0.437], ["O", "2i", 0.1367, 0.9463, 0.8503], ["O", "2i", 0.1352, 0.5819, 0.851], ["O", "2i", 0.2302, 0.3313, 0.0159], ["O", "2i", 0.3872, 0.4507, 0.8511], ["O", "2i", 0.4327, 0.3731, 0.2928], ["N", "2i", 0.0477, 0.8062, 0.3282], ["N", "2i", 0.1097, 0.8704, 0.2438], ["N", "2i", 0.3586, 0.7265, 0.2484], ["H", "2i", 0.0547, 0.683, 0.4939], ["H", "2i", 0.0303, 0.9432, 0.2092], ["H", "2i", 0.091, 0.4022, 0.3512], ["H", "2i", 0.1193, 0.8076, 0.8445], ["H", "2i", 0.192, 0.08, 0.6794], ["H", "2i", 0.2942, 0.0203, 0.8692], ["H", "2i", 0.2412, 0.575, 0.67], ["H", "2i", 0.2947, 0.3671, 0.956], ["H", "2i", 0.2918, 0.6745, 0.307], ["H", "2i", 0.3516, 0.3929, 0.0679], ["H", "2i", 0.3989, 0.8043, 0.747], ["H", "2i", 0.3973, 0.7961, 0.5816], ["H", "2i", 0.454, 0.1142, 0.5688], ["H", "2i", 0.4502, 0.6611, 0.2133], ["S", "2i", 0.3345, 0.8914, 0.0928]], "relaxed_in": "r²SCAN+rVV10", "starting_structure": "a measured one from the Crystallography Open Database"}, "ground_state": {"method": "r²SCAN+rVV10", "program": "dft", "energy_above_hull_meV_per_atom": 175, "magnetic_order": "none"}, "notes_on_the_results": {"notes": ["Without the coupling, neither edge is a threefold level that lies clear of the other bands, so no split-off energy is given."]}, "run_times": {"this_property": ["r²SCAN single point, 2 runs (68 atoms): 12 s (18 k-points) and 28 s (80 k-points) on 16 vCPUs (AMD EPYC).", "r²SCAN single point with band energies, 2 runs (68 atoms, 18 k-points): 26 s (bands at 61 k-points) and 30 s (bands at 78 k-points) on 16 vCPUs (AMD EPYC).", "r²SCAN+SOC single point with band energies (68 atoms, 18 k-points, with a search for the band edges over many further k-points): 37 s on 16 vCPUs (AMD EPYC).", "Together these used 35 vCPU-minutes."]}}